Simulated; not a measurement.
{"formula": "YScZn17", "space_group": "R3m", "property": "orbital make-up of the electronic states", "method": {"name": "r²SCAN, with Löwdin's projections of the states", "program": "our DFT code", "known_error": "In our tests on 61 crystals, our DFT code and VASP agreed within 0.05 eV on a centre and 1 point on a share nine times in ten, but another choice of orbitals often changes a share by 10 to 60% of itself, and typically moves a centre by 0.1 eV, or by 0.3 for an early metal's d and 0.7 for a metal's p."}, "notes": ["Our DFT code projects the states on free atoms' orbitals, made orthogonal by Löwdin's method, and our own script averages over energy, so counts and shares are approximate.", "A shell's centre is the mean energy of the middle 80% of its filled states, over all its element's atoms, and its marks are the means around their 10% and 90% points. Its count includes its share of the bonds, so a formally empty shell has one too.", "In our tests against measurement (in arXiv:1505.05245 and arXiv:2007.11150), r²SCAN put the d states of Zn and Cd 1.6 to 3.2 eV too high.", "Energies are from the Fermi level, and states are counted down to −17 eV. A shell may have gaps between its marks, so its centre is a mean and needn't be a level. Weight in a distant band can pull a mark far out, and the centre too.", "Densities of states are of both spins, and are converged to about 5%, except beside narrow peaks and in dips. Those at the Fermi level are averaged over about 0.1 eV, so beside a steep edge they take in its tail.", "The d shells of Y and Sc are wide enough to take in part of the neighbours' states, so their weight in the filled states and at the Fermi level can be too high."], "caution": "Some of these results are doubtful; see the notes after them.", "values": {"filled_shells": {"Y 4d": {"electrons_per_atom": 3.1, "centre_eV": -2.17, "lower_mark_eV": -6.8, "upper_mark_eV": -0.4}, "Sc 3d": {"electrons_per_atom": 2.3, "centre_eV": -1.56, "lower_mark_eV": -5.5, "upper_mark_eV": -0.3}, "Zn 3d": {"electrons_per_atom": 10.0, "centre_eV": -7.84, "lower_mark_eV": -8.6, "upper_mark_eV": -7.2}}, "states_at_the_fermi_level_per_eV_per_atom": 0.22, "mean_states_per_eV_per_atom_in_ranges_from_the_fermi_level": {"−1.5 to 0 eV": 0.32, "−0.3 to 0 eV": 0.26, "0 to 0.3 eV": 0.2, "0 to 1.5 eV": 0.22}, "shares_at_the_fermi_level_percent": {"Sc 3d": 19, "Y 4d": 16, "Zn 3d": 2, "the rest": 63}, "states_at_the_fermi_level_per_eV_per_atom_of_its_element": {"Y 4d": 0.66, "Sc 3d": 0.82, "Zn 3d": 0.005}}, "structure": {"cell": {"a": 8.794, "c": 12.912}, "sites": [["Y", "3a", 0, 0, 0], ["Sc", "3a", 0, 0, 0.3323], ["Zn", "3a", 0, 0, 0.5623], ["Zn", "3a", 0, 0, 0.762], ["Zn", "9b", 0.1644, 0.8356, 0.1503], ["Zn", "9b", 0.1684, 0.8316, 0.4993], ["Zn", "9b", 0.1737, 0.8263, 0.8456], ["Zn", "18c", 0.036, 0.3667, 0.3316]], "relaxed_in": "r²SCAN", "starting_structure": "a calculated one from the Alexandria database"}, "ground_state": {"method": "r²SCAN", "program": "our DFT code", "energy_above_hull_meV_per_atom": 2, "magnetic_order": "none"}, "notes_on_the_results": {"notes": ["Within 1.5 eV of the Fermi level the density of states, per eV and atom and averaged over about 0.1 eV, is highest (0.42) at the upper end of that range. Within 1.5 eV of the Fermi level it is lowest (0.17) at +0.65 eV.", "The rest of the states lies in shells that aren't named, such as most elements' outer s, or in no orbital, as between the atoms. At the Fermi level it is so large that the named shells are a poor description. Most metals' empty p shells aren't projected on, so their neighbours' counts and shares take in part of that weight."]}, "run_times": {"this_property": ["Our DFT code, r²SCAN single point with density of states (19 atoms, 6×6×6 k-mesh, 10×10×10 k-mesh for the density of states): 62 s on 16 vCPUs (AMD EPYC)."]}}